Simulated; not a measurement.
{"formula": "C14H15N3O", "space_group": "P2_1", "property": "spin–orbit splittings at the band edges", "method": {"name": "r²SCAN with spin–orbit coupling", "program": "dft", "known_error": "In our tests on 11 semiconductors with no atom heavier than tellurium, r²SCAN's split-off energies were typically 5% under the measured ones (in Carrier and Wei, arXiv:cond-mat/0403409), while its gaps are usually too narrow, and its spin splittings have had only one test against measurement (Sakano et al., arXiv:1205.3005)."}, "notes": ["The bands, and so the gap, were made self-consistent with spin–orbit coupling, with no atom moved.", "The remaining notes are on the crystal's structure and ground state.", "In a crystal of molecules, the gap in r²SCAN+rVV10 was typically 35 to 45% narrower than by G₀W₀ in our tests."], "values": {"r²SCAN_gap_without_the_coupling_eV": 3.51, "r²SCAN_gap_with_the_coupling_eV": 3.51, "valence_top_at": "Γ", "conduction_bottom_at": "Γ", "valence_spin_splitting_meV": 0, "valence_spin_splitting_coefficient_α_eV_Å": "under 0.05", "conduction_spin_splitting_meV": 0, "conduction_spin_splitting_coefficient_α_eV_Å": "under 0.05"}, "structure": {"cell": {"a": 4.554, "b": 23.707, "c": 5.616, "beta": 106.26}, "sites": [["C", "2a", -0.0057, 0, 0.4592], ["C", "2a", 0.1432, 0.2615, 0.6421], ["C", "2a", 0.1654, 0.9346, 0.8122], ["C", "2a", 0.1956, 0.2338, 0.8686], ["C", "2a", 0.2333, 0.5472, 0.5711], ["C", "2a", 0.2382, 0.582, 0.3721], ["C", "2a", 0.309, 0.3097, 0.6221], ["C", "2a", 0.2945, 0.8831, 0.2025], ["C", "2a", 0.3258, 0.128, 0.3616], ["C", "2a", 0.4523, 0.5563, 0.7965], ["C", "2a", 0.4144, 0.2548, 0.0742], ["C", "2a", 0.4209, 0.8032, 0.9458], ["C", "2a", 0.4627, 0.6232, 0.4063], ["C", "2a", 0.4708, 0.8309, 0.1717], ["H", "2a", 0.0272, 0.7455, 0.5197], ["H", "2a", 0.0209, 0.4814, 0.7224], ["H", "2a", 0.0675, 0.5775, 0.1936], ["H", "2a", 0.0685, 0.1959, 0.8842], ["H", "2a", 0.1518, 0.4029, 0.0291], ["H", "2a", 0.17, 0.8746, 0.3391], ["H", "2a", 0.2272, 0.0158, 0.5353], ["H", "2a", 0.1426, 0.159, 0.3304], ["H", "2a", 0.2761, 0.4563, 0.3457], ["H", "2a", 0.2693, 0.3309, 0.4443], ["H", "2a", 0.2512, 0.8195, 0.7847], ["H", "2a", 0.4539, 0.5299, 0.9555], ["H", "2a", 0.4775, 0.6507, 0.256], ["H", "2a", 0.4582, 0.9168, 0.279], ["H", "2a", 0.456, 0.2339, 0.252], ["O", "2a", 0.4416, 0.9405, 0.8255], ["N", "2a", 0.0626, 0.4581, 0.3697], ["N", "2a", 0.0741, 0.9029, -0.02], ["N", "2a", 0.3302, 0.0958, 0.1681]], "relaxed_in": "r²SCAN+rVV10", "starting_structure": "a measured one from the Crystallography Open Database"}, "ground_state": {"method": "r²SCAN+rVV10", "program": "dft", "energy_above_hull_meV_per_atom": 157, "magnetic_order": "none"}, "notes_on_the_results": {"notes": ["Without the coupling, neither edge is a threefold level that lies clear of the other bands, so no split-off energy is given.", "Spins at the valence edge: the band's two branches lie within 1 meV of each other. Near Γ they have no splitting that is linear in k, or one with a coefficient under 0.05 eV Å.", "Spins at the conduction edge: the band's two branches lie within 1 meV of each other. Near Γ they have no splitting that is linear in k, or one with a coefficient under 0.05 eV Å."]}, "run_times": {"this_property": ["r²SCAN single point, 2 runs (66 atoms): 16 s (20 k-points) and 43 s (60 k-points) on 16 vCPUs (Intel Xeon).", "r²SCAN single point with band energies, 3 runs (66 atoms, 20 k-points): from 8 s (bands at 8 k-points) to 58 s (bands at 81 k-points) on 16 vCPUs, summing to 88 s.", "r²SCAN+SOC single point with band energies (66 atoms, 20 k-points, with a search for the band edges over many further k-points): 80 s on 16 vCPUs (AMD EPYC).", "Together these used 61 vCPU-minutes."]}}